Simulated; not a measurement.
{"formula": "Zn2SnS4", "space_group": "I-42m", "property": "Seebeck coefficient against doping and temperature", "of": {"carriers": "electrons"}, "method": {"name": "Boltzmann equation at a constant relaxation time, on HSE06's bands with spin–orbit coupling, as our own script fitted them to its levels and r²SCAN's", "program": "The DFT code and BoltzTraP2 26.3.1", "known_error": "In our only tests with gaps over 1 eV in r²SCAN, on three oxides and TiCoSb, whose gaps reach 2.2 eV, it fell short of all 14 measured coefficients, typically by a third."}, "notes": ["BoltzTraP2 interpolated the bands from 181 k-points that symmetry leaves distinct, and misses further points near the edges by about 1 meV.", "Each mass is that of one parabolic band with as many electrons and the same conductivity or Seebeck coefficient.", "The values without an axis are for grains of all orientations side by side.", "While one sign of carrier conducts, the coefficient depends on how the relaxation time changes with energy, and not on its length. The second set of values has scattering in proportion to the density of states, which in doped crystals missed measurements by more, nearly always falling short, and sometimes had the wrong sign.", "Doping only moves the Fermi level in the static crystal's bands, which is crude at 10²¹ per cm³. Phonon drag and polarons are left out, and whether the crystal can be so doped or so heated isn't calculated.", "The remaining notes are on the crystal's structure and ground state.", "The gap in r²SCAN is typically 20 to 30% too narrow, by our tests."], "caution": "Some of these results are doubtful; see the notes after them.", "structure": {"cell": {"a": 5.428, "c": 10.711}, "sites": [["Zn", "4d", 0, 0.5, 0.25], ["Sn", "2a", 0, 0, 0], ["S", "8i", 0.2385, 0.2385, 0.3752]], "relaxed_in": "r²SCAN", "starting_structure": "a calculated one, made by putting other elements into a structure from the Materials Project or the Crystallography Open Database and relaxing it with the learned potential PET-OMat"}, "values": {"net_doping_per_cm3": [1e+18, 1e+19, 1e+20, 1e+21], "seebeck_coefficient_microvolt_per_K": {"300 K": [-331, -151, -43, null], "600 K": [-424, -233, -86, null], "900 K": [-488, -294, -135, null]}, "seebeck_coefficient_with_scattering_by_density_of_states_microvolt_per_K": {"300 K": [-278, -106, -13, null], "600 K": [-365, -176, -32, null], "900 K": [-418, -224, -57, null]}, "seebeck_coefficient_by_axis_microvolt_per_K": {"a": {"300 K": [-332, -151, -44, null], "600 K": [-426, -235, -90, null], "900 K": [-493, -300, -143, null]}, "c": {"300 K": [-330, -149, -39, null], "600 K": [-420, -229, -77, null], "900 K": [-476, -281, -112, null]}}, "conductivity_over_relaxation_time_1e18_per_ohm_m_s": {"300 K": [0.094, 0.91, 7.1, null], "600 K": [0.085, 0.83, 6.7, null], "900 K": [0.074, 0.72, 5.9, null]}, "conductivity_over_relaxation_time_by_axis_1e18_per_ohm_m_s": {"a": {"300 K": [0.1, 0.96, 7.7, null], "600 K": [0.091, 0.89, 7.3, null], "900 K": [0.08, 0.78, 6.6, null]}, "c": {"300 K": [0.083, 0.8, 5.9, null], "600 K": [0.074, 0.71, 5.4, null], "900 K": [0.062, 0.6, 4.6, null]}}, "fermi_level_above_the_conduction_band_bottom_eV": {"300 K": [-0.03, 0.05, 0.23, null], "600 K": [-0.13, 0.0, 0.22, null], "900 K": [-0.25, -0.06, 0.18, null]}, "conductivity_mass_in_electron_masses": {"300 K": [0.3, 0.31, 0.4, null], "600 K": [0.33, 0.34, 0.42, null], "900 K": [0.38, 0.39, 0.48, null]}, "seebeck_mass_in_electron_masses": {"300 K": [0.28, 0.29, 0.31, null], "600 K": [0.29, 0.3, 0.33, null], "900 K": [0.32, 0.32, 0.38, null]}, "highest_power_factor_over_relaxation_time_1e10_W_per_m_K2_s": {"300 K": 2.4, "600 K": 9.7, "900 K": 20}, "doping_at_that_power_factor_per_cm3": {"300 K": 5e+20, "600 K": 7e+20, "900 K": 9e+20}, "seebeck_coefficient_at_that_power_factor_microvolt_per_K": {"300 K": -34, "600 K": -65, "900 K": -88}, "with_a_coefficient_of_at_least_100_microvolt_per_K": {"highest_power_factor_over_relaxation_time_1e10_W_per_m_K2_s": {"300 K": 2.1, "600 K": 5.5, "900 K": 13}, "doping_at_that_power_factor_per_cm3": {"300 K": 1e+19, "600 K": 4e+19, "900 K": 3e+20}, "seebeck_coefficient_at_that_power_factor_microvolt_per_K": {"300 K": -135, "600 K": -139, "900 K": -100}}, "gap_of_these_bands_eV": 2.81}, "ground_state": {"method": "r²SCAN", "program": "dft", "energy_above_hull_meV_per_atom": 42, "magnetic_order": "none"}, "notes_on_the_results": {"notes": ["The bands are r²SCAN's, corrected by a fit to HSE06's own levels at 56 k-points. Near the edges the fit misses a point that is left out of it by about 4 meV, on average.", "The bands have a gap of 2.81 eV, against a gap of 2.17 eV in r²SCAN with spin–orbit coupling.", "Within 0.3 eV of their bottom, the conduction bands have minima at Γ (one valley).", "A null Seebeck coefficient at one doping is where the Fermi level would lie over 0.5 eV beyond the gap, which wasn't calculated.", "The highest power factor is sought among the dopings of 10¹⁷ to 10²¹ per cm³ that give the coefficient the carriers' own sign, and leave the Fermi level within 0.5 eV of the gap. At 300, 600 and 900 K it is still rising at one of those limits. At 300, 600 and 900 K its coefficient is under 100 μV/K in size, so the carriers' own conduction of heat would leave a poor thermoelectric."]}, "run_times": {"this_property": ["r²SCAN+SOC single point with band energies, 3 runs (7 atoms, 75 k-points): from 11 s (bands at 30 k-points) to 18 s (bands at 96 k-points) on 16 vCPUs (Intel Xeon), summing to 47 s.", "r²SCAN+SOC single point with band energies (7 atoms, 75 k-points, bands at 8 k-points): 22 s on 4 vCPUs (Intel Xeon).", "Gaussian-process model of a hybrid's correction to the bands, 3 runs: 1 s each on 4 vCPUs (AMD EPYC), summing to 3 s.", "HSE06+SOC single point with band energies, 2 runs (7 atoms, 32 k-points, light settings): 97 s (bands at 20 k-points) and 2.1 min (bands at 28 k-points) on 16 vCPUs (Intel Xeon).", "BoltzTraP2, band interpolation and Boltzmann transport (7 atoms, 12 bands, 181 irreducible k-points): 5 s on 4 vCPUs (AMD EPYC).", "BoltzTraP2, band interpolation and search for valleys (7 atoms, 12 bands, 181 irreducible k-points): 3 s on 4 vCPUs (AMD EPYC).", "Together these used 75 vCPU-minutes."]}}